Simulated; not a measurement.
{"title": "S in place of Si, by its depth in Si(111)-2×2 with adatoms", "sort": "surface segregation", "process": "epitaxy on Si from the vapour, or its doping, pretreatment or contamination", "equation": "S (deep) + Si (shallow) → S (shallow) + Si (deep)", "surface": "Si(111)-2×2 with adatoms: one adatom over a second-layer atom (the T4 site) and one rest atom in each 2×2 unit, as a model of the clean face's larger reconstruction. It is clean.", "series": [{"series": "surface segregation, as the dopant changes (crystal: Si; face: (111)-2×2 with adatoms; cover: none)", "what_changes": "the dopant", "here": "S"}, {"series": "surface segregation, as the face changes (dopant: S; crystal: Si; cover: none)", "what_changes": "the face", "here": "(111)-2×2 with adatoms"}, {"series": "surface segregation, as the crystal changes (dopant: S; face: (111)-2×2 with adatoms; cover: none)", "what_changes": "the crystal", "here": "Si"}], "method": {"slab": "The slab has 10 atomic layers, and was built at the bulk's r²SCAN+rVV10 lattice constants. Its lowest two layers are held, as is the underside's ending of H. The top's reconstruction and cover were chosen, and weren't tested against others. The dopant was relaxed from the lattice's sites, and from those with four neighbours in the lattice also with one bond stretched. No other form, such as an interstitial, was searched for. For this record DFT relaxed all but the 36 held atoms of the slab's 135 (Si₁₂₂H₁₂S), in a periodic cell of 13.31 by 13.31 Å at 60° (1.54 nm²) that is 30 Å high.", "dft": "Plane-wave PAW DFT in our DFT code, with a cutoff of 510 eV (around which the plane waves fade out), a 2×2 mesh of k-points shifted from Γ by 0.5 and 0.5 of a step, Gaussian smearing of 0.02 eV and a dipole correction. Structures were converged on r²SCAN+rVV10's own forces, to 0.03 eV/Å unless a doubt says otherwise, by our optimiser, in which a learned potential only chooses the next point. Each energy is then a single point with a search for lower electronic states, magnetic ones included. The values in HSE06-D3(BJ), rev-vdW-DF2 and RPBE are such single points on r²SCAN+rVV10's structures, and not those methods' own minima or saddles. RPBE has no dispersion term, so can put a state that dispersion binds, as it does a large adsorbed molecule, far too high.", "search": "Each slab was relaxed by DFT from the built lattice, with no search for rebuilt forms, so a lower form may exist."}, "known_errors": ["This sort of step missed our check against measurements. Against 6 measured segregation enthalpies on Si(001) and Ge(001), r²SCAN+rVV10 was off by 0.29 eV on average (53% of their mean size), and too low in 4. On the same structures the error was 0.30 eV (53%) in HSE06-D3(BJ), 0.26 eV (47%) in rev-vdW-DF2, 0.28 eV (51%) in RPBE. Of 9 differences over 0.3 eV between those cases, r²SCAN+rVV10 had the right sign in 8, and was off by 0.39 eV (72%) on average. The references are all one laboratory's, from growth that may not have reached equilibrium, and no compound was checked.", "On our structures, mostly of non-metals, VASP's single points repeated 133 of r²SCAN+rVV10's barriers to 0.008 eV on average (1% of their mean size), and 159 reaction energies to 0.012 eV (1%). A finer k-mesh moved such values by under 0.01 eV on average (under 1%), and by 0.17 eV at most.", "Segregation energies can depend more on the k-mesh than that average, where the dopant gives a carrier. A dopant can also give its carrier to the surface's own states, and its energy then needn't have levelled off by the deep reference's layer.", "Energies are electronic ones, extrapolated to no smearing, with no zero-point, thermal or entropy terms and no spin–orbit coupling. They hold for this slab and coverage, and the slab's size wasn't varied for this case."], "doubts": ["Some of these results are doubtful; see the notes after them."], "values": [{"quantity": "segregation energy to an adatom's place", "definition": "The neutral slab's energy with the S atom there, less that with it in the sixth atomic layer, so it's negative where the shallower site is favoured. There is one S atom to 154 Å² of the face, so neither state is the dilute bulk's. Where a layer has several such sites, the lowest counts.", "eV": {"r²SCAN+rVV10": -1.76, "HSE06-D3(BJ)": -1.89, "rev-vdW-DF2": -1.7, "RPBE": -1.75}, "agreement": "The slab's 3 methods with dispersion agree on the sign, and span 0.19 eV, or 11% of r²SCAN+rVV10's value. RPBE, without dispersion, has the same sign as r²SCAN+rVV10."}, {"quantity": "segregation energy to the top atomic layer (a site that bears an adatom)", "definition": "As for the value before, at this site.", "eV": {"r²SCAN+rVV10": -1.66, "HSE06-D3(BJ)": -1.72, "rev-vdW-DF2": -1.5, "RPBE": -1.5}, "agreement": "The slab's 3 methods with dispersion agree on the sign, and span 0.22 eV, or 13% of r²SCAN+rVV10's value. RPBE, without dispersion, has the same sign as r²SCAN+rVV10."}, {"quantity": "segregation energy to the top atomic layer (a threefold site)", "definition": "As for the value before, at this site.", "eV": {"r²SCAN+rVV10": -2.21, "HSE06-D3(BJ)": -2.15, "rev-vdW-DF2": -1.98, "RPBE": -2.1}, "agreement": "The slab's 3 methods with dispersion agree on the sign, and span 0.23 eV, or 10% of r²SCAN+rVV10's value. RPBE, without dispersion, has the same sign as r²SCAN+rVV10."}, {"quantity": "segregation energy to the second atomic layer", "definition": "As for the value before, at this site.", "eV": {"r²SCAN+rVV10": -0.93, "HSE06-D3(BJ)": -1.14, "rev-vdW-DF2": -1.04, "RPBE": -1.06}, "agreement": "The slab's 3 methods with dispersion agree on the sign, and span 0.21 eV, or 23% of r²SCAN+rVV10's value. RPBE, without dispersion, has the same sign as r²SCAN+rVV10."}, {"quantity": "segregation energy to the third atomic layer", "definition": "As for the value before, at this site.", "eV": {"r²SCAN+rVV10": -0.77, "HSE06-D3(BJ)": -0.8, "rev-vdW-DF2": -0.78, "RPBE": -0.8}, "agreement": "The slab's 3 methods with dispersion agree on the sign, and span 0.03 eV, or 4% of r²SCAN+rVV10's value. RPBE, without dispersion, has the same sign as r²SCAN+rVV10."}], "notes": ["HSE06-D3(BJ)'s values are less sure, since the program warned of the state “S in an adatom's place”, the state “S in the top atomic layer (a threefold site)”, the state “S in the third atomic layer” and the state “S in the sixth atomic layer” (dispersion reference change, gap may close)."], "states": {"about": "All of these are r²SCAN+rVV10's, unless a key names another method. An atom's number is its place in the cell, and a bonded neighbour is any atom within about 1.3 times the sum of the covalent radii, which at a saddle can be a mere contact. Bader's charges are left out where their basins were doubtful, and on a slab with covalent bonds between like atoms, where their signs can mislead. Löwdin's are on another scale, and are too positive by the electrons that their orbitals miss, as their mean shows. Atoms' moments are Hirshfeld's. A slab's gap and edges are those of the whole thin slab at its k-points, surface states and underside included, so they aren't the material's own. Those points omit Γ, so they can overstate even the slab's gap, and serve only to compare states. The dipole is the whole cell's, and is positive where its positive end is on top.", "each": [{"state": "S in an adatom's place", "formula": "Si₁₂₂H₁₂S", "forms_relaxed_by_dft": 1, "bonded_neighbours_Å": {"S134": "Si4 2.42, Si2 2.42, Si6 2.71"}, "loewdin_charges_e": {"S134": -0.18, "mean of all atoms": 0.04}, "gap_eV": {"r²SCAN+rVV10": 0.8, "HSE06-D3(BJ)": 1.12}, "band_edges_from_the_vacuum_eV": {"r²SCAN+rVV10": {"highest_filled": -5.19, "lowest_empty": -4.4}, "HSE06-D3(BJ)": {"highest_filled": -5.34, "lowest_empty": -4.22}}, "dipole_e_Å": -0.26, "positions_Å": "Si2 9.03 0.22 20.61; Si4 11.93 1.90 20.61; Si6 8.97 3.68 20.52; S134 10.06 1.79 22.14"}, {"state": "S in the top atomic layer (a site that bears an adatom)", "formula": "Si₁₂₂H₁₂S", "forms_relaxed_by_dft": 2, "bonded_neighbours_Å": {"S6": "Si20 2.31, Si17 2.31, Si16 2.34"}, "loewdin_charges_e": {"S6": -0.14, "mean of all atoms": 0.04}, "gap_eV": {"r²SCAN+rVV10": 0.63, "HSE06-D3(BJ)": 0.94}, "band_edges_from_the_vacuum_eV": {"r²SCAN+rVV10": {"highest_filled": -5.06, "lowest_empty": -4.42}, "HSE06-D3(BJ)": {"highest_filled": -5.19, "lowest_empty": -4.25}}, "dipole_e_Å": -0.3, "positions_Å": "S6 8.71 4.13 20.64; Si16 9.84 2.17 20.04; Si17 6.51 3.83 20.04; Si20 10.07 5.89 20.04"}, {"state": "S in the top atomic layer (a threefold site)", "formula": "Si₁₂₂H₁₂S", "forms_relaxed_by_dft": 1, "bonded_neighbours_Å": {"S3": "Si14 2.30, Si15 2.30, Si17 2.30"}, "loewdin_charges_e": {"S3": -0.1, "mean of all atoms": 0.04}, "moments_muB": {"cell": 2.0, "Si134": 0.26, "Si133": 0.25, "Si135": 0.23}, "gap_eV": {"r²SCAN+rVV10": 0.12, "HSE06-D3(BJ)": 0.15}, "band_edges_from_the_vacuum_eV": {"r²SCAN+rVV10": {"highest_filled": -4.67, "lowest_empty": -4.55}, "HSE06-D3(BJ)": {"highest_filled": -4.7, "lowest_empty": -4.55}}, "dipole_e_Å": -0.27, "positions_Å": "S3 5.55 1.92 20.83; Si14 6.64 0.03 20.11; Si15 3.36 1.92 20.11; Si17 6.64 3.81 20.11"}, {"state": "S in the second atomic layer", "formula": "Si₁₂₂H₁₂S", "forms_relaxed_by_dft": 4, "bonded_neighbours_Å": {"S16": "Si28 2.21, Si6 2.37, Si4 2.37, Si2 2.37"}, "loewdin_charges_e": {"S16": 0.06, "mean of all atoms": 0.04}, "gap_eV": {"r²SCAN+rVV10": 0.66, "HSE06-D3(BJ)": 0.98}, "band_edges_from_the_vacuum_eV": {"r²SCAN+rVV10": {"highest_filled": -5.17, "lowest_empty": -4.51}, "HSE06-D3(BJ)": {"highest_filled": -5.32, "lowest_empty": -4.34}}, "dipole_e_Å": -0.41, "positions_Å": "Si2 9.02 0.24 20.84; Si4 11.93 1.92 20.84; Si6 9.02 3.60 20.84; S16 9.99 1.92 19.48; Si28 9.99 1.92 17.27"}, {"state": "S in the third atomic layer", "formula": "Si₁₂₂H₁₂S", "forms_relaxed_by_dft": 4, "bonded_neighbours_Å": {"S28": "Si38 2.33, Si40 2.33, Si42 2.33, Si16 2.50"}, "loewdin_charges_e": {"S28": -0.06, "mean of all atoms": 0.04}, "gap_eV": {"r²SCAN+rVV10": 0.48, "HSE06-D3(BJ)": 0.84}, "band_edges_from_the_vacuum_eV": {"r²SCAN+rVV10": {"highest_filled": -5.22, "lowest_empty": -4.73}, "HSE06-D3(BJ)": {"highest_filled": -5.36, "lowest_empty": -4.52}}, "dipole_e_Å": -0.61, "positions_Å": "Si16 9.98 1.93 19.62; S28 9.99 1.92 17.12; Si38 11.14 -0.08 16.86; Si40 7.67 1.92 16.86; Si42 11.14 3.93 16.86"}, {"state": "S in the sixth atomic layer", "formula": "Si₁₂₂H₁₂S", "forms_relaxed_by_dft": 4, "bonded_neighbours_Å": {"S63": "Si75 2.28, Si53 2.32, Si52 2.32"}, "loewdin_charges_e": {"S63": -0.1, "mean of all atoms": 0.04}, "gap_eV": {"r²SCAN+rVV10": 0.51, "HSE06-D3(BJ)": 0.75}, "band_edges_from_the_vacuum_eV": {"r²SCAN+rVV10": {"highest_filled": -5.08, "lowest_empty": -4.57}, "HSE06-D3(BJ)": {"highest_filled": -5.14, "lowest_empty": -4.39}}, "dipole_e_Å": -0.67, "positions_Å": "Si52 7.74 1.95 14.52; Si53 4.48 3.83 14.52; S63 5.59 2.00 13.64; Si75 5.57 1.97 11.35"}]}, "notes_on_the_results": {"doubts": ["As DFT relaxed the state “S in the top atomic layer (a site that bears an adatom)”, S6–Si134 parted.", "As DFT relaxed the state “S in the second atomic layer”, S16–Si134 parted.", "As DFT relaxed the state “S in the sixth atomic layer”, Si35–Si49 formed.", "The slab is bonded otherwise in the state “S in an adatom's place” than in “S in the sixth atomic layer” (Si49–Si63 formed, and Si35–Si49 parted), so the energy between them includes that rebuilding.", "The slab is bonded otherwise in the state “S in the top atomic layer (a site that bears an adatom)” than in “S in the sixth atomic layer” (Si49–Si63 formed, and S6–Si134 and Si35–Si49 parted), so the energy between them includes that rebuilding.", "The slab is bonded otherwise in the state “S in the top atomic layer (a threefold site)” than in “S in the sixth atomic layer” (Si49–Si63 formed, and Si35–Si49 parted), so the energy between them includes that rebuilding.", "The slab is bonded otherwise in the state “S in the second atomic layer” than in “S in the sixth atomic layer” (Si49–Si63 formed, and S16–Si134 and Si35–Si49 parted), so the energy between them includes that rebuilding.", "The slab is bonded otherwise in the state “S in the third atomic layer” than in “S in the sixth atomic layer” (Si49–Si63 formed, and Si35–Si49 parted), so the energy between them includes that rebuilding.", "In the state “S in an adatom's place”, Si16–S134 has opened to 2.80 Å, so the dopant doesn't have all of that site's bonds."]}, "run_times": ["r²SCAN+rVV10 relaxation in our DFT code, with the learned potential PET-MAD choosing the steps, 19 runs (135 atoms): 122 to 395 s each on 16 vCPUs (AMD EPYC, Intel Xeon).", "r²SCAN+rVV10 single point in our DFT code, with a search for lower electronic states, 19 runs (135 atoms): 189 to 2,148 s each on 16 vCPUs (AMD EPYC, AMD EPYC 9755, Intel Xeon, Intel Xeon 6975P-C).", "rev-vdW-DF2 single point in our DFT code, with a search for lower electronic states, 6 runs (135 atoms): 122 to 1,209 s each on 16 vCPUs (AMD EPYC, Intel Xeon).", "RPBE single point in our DFT code, with a search for lower electronic states, 6 runs (135 atoms): 172 to 424 s each on 16 vCPUs (AMD EPYC, AMD EPYC 9755, Intel Xeon).", "HSE06-D3(BJ) single point in our DFT code, with a search for lower electronic states, 5 runs (135 atoms): 607 to 1,686 s each on 16 vCPUs (AMD EPYC, AMD EPYC 9755, Intel Xeon).", "HSE06-D3(BJ) single point in our DFT code, with a search for lower electronic states (135 atoms): 408 s on 32 vCPUs (AMD EPYC)."]}